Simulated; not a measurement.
{"formula": "Sr4Zr4O11", "space_group": "P1", "property": "spin–orbit splittings at the band edges", "method": {"name": "r²SCAN with spin–orbit coupling", "program": "dft", "known_error": "In our tests on 11 semiconductors with no atom heavier than tellurium, r²SCAN's split-off energies were typically 5% under the measured ones (in Carrier and Wei, arXiv:cond-mat/0403409), while its gaps are usually too narrow, and its spin splittings have had only one test against measurement (Sakano et al., arXiv:1205.3005)."}, "notes": ["The bands, and so the gap, were made self-consistent with spin–orbit coupling, with no atom moved.", "Coordinates of k are in the reciprocal axes of the conventional cell."], "caution": "Some of these results are doubtful; see the notes after them.", "structure": {"cell": {"a": 5.814, "b": 5.828, "c": 8.22, "alpha": 89.85, "beta": 89.99, "gamma": 90.02}, "sites": [["Sr", "1a", 0, 0, 0], ["Sr", "1a", 0.0069, 0.0442, 0.499], ["Sr", "1a", 0.5013, 0.5521, 0.4999], ["Sr", "1a", 0.5124, 0.4985, 0.0065], ["Zr", "1a", 0.0032, 0.5232, 0.7533], ["Zr", "1a", 0.0079, 0.5227, 0.2521], ["Zr", "1a", 0.5043, 0.0225, 0.7543], ["Zr", "1a", 0.5052, 0.0242, 0.253], ["O", "1a", 0.0782, 0.5422, 0.0039], ["O", "1a", 0.2235, 0.8064, 0.2934], ["O", "1a", 0.2296, 0.7948, 0.7117], ["O", "1a", 0.2938, 0.31, 0.289], ["O", "1a", 0.4327, 0.0345, 0.0045], ["O", "1a", 0.5735, 0.014, 0.5061], ["O", "1a", 0.7272, 0.7453, 0.7972], ["O", "1a", 0.7224, 0.7385, 0.2227], ["O", "1a", 0.7749, 0.2488, 0.7937], ["O", "1a", 0.7926, 0.2374, 0.2154], ["O", "1a", 0.9391, 0.5, 0.5057]], "relaxed_in": "r²SCAN", "starting_structure": "a calculated one from the Open Quantum Materials Database"}, "values": {"r²SCAN_gap_without_the_coupling_eV": 0.59, "r²SCAN_gap_with_the_coupling_eV": 0.57, "valence_top_at": "near k = (0.33, −0.25, 0)", "conduction_bottom_at": "near k = (0.08, −0.08, 0)", "valence_spin_splitting_meV": 6, "conduction_spin_splitting_meV": 28, "conduction_spin_splitting_coefficient_α_eV_Å": 0.2}, "ground_state": {"method": "r²SCAN", "program": "dft", "energy_above_hull_meV_per_atom": 58, "magnetic_order": "none"}, "notes_on_the_results": {"notes": ["r²SCAN's gap with the coupling, 0.57 eV, is well under HSE06's with spin–orbit coupling, 1.14, which can make the spin splittings many times too large.", "Without the coupling, neither edge is a threefold level that lies clear of the other bands, so no split-off energy is given.", "Spins at the valence edge: the band's two branches lie 5.8 meV apart. The edge is a valley away from the k-points at which time reversal makes them meet, so it has no linear coefficient.", "Spins at the conduction edge: the band's two branches lie 28 meV apart. The edge lies 0.127 Å⁻¹ from Γ, where time reversal makes them meet, and 14 meV lower than the band there. Near Γ they part by 2αk, with a linear coefficient α of 0.20 eV Å roughly along [1 −1 0] and next to nothing across it. The spins keep mostly to one axis, roughly along [3 −1 −1]. Their component along it makes up 97% of their squared length, with each direction of k weighted by its splitting squared. Rashba's pattern makes up 19% of the spins' squared length, with the same weights.", "The remaining notes are on the crystal's structure and ground state.", "At its size, the gap in r²SCAN is typically 20 to 40% too narrow, by our tests, and can be under half the real one."]}, "run_times": {"this_property": ["r²SCAN+SOC single point with band energies (19 atoms, 60 k-points, with a search for the band edges over many further k-points): 2.4 min on 16 vCPUs (AMD EPYC)."]}}